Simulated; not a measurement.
{"formula": "CsBa2SnS4Cl", "space_group": "P2_1/c", "property": "relaxed structure and ground state", "method": {"name": "MS2", "program": "VASP 6.6.1", "in_general": "The crystal is relaxed with density functional theory in VASP, a plane-wave PAW code, using MS2, a meta-GGA functional, with spin. DFT starts from a learned potential's guess (PET-MAD or PET-OMat) where that lies near the starting structure, and from the starting structure too where the guess goes far. A few collinear magnetic orders are tried wherever a moment survives, and the relaxation keeps the starting symmetry unless such an order lowers it. All this is at 0 K, for perfectly ordered crystals, without zero-point energy, spin–orbit coupling, a Hubbard U or long-range dispersion forces. VASP gives the energies, forces and stresses, and our own optimiser moves the atoms and the cell, with the stress corrected for the finite cutoff. In our tests, runs on one structure settled in states up to 0.17 eV per atom apart, and volumes were up to 8% too small."}, "structure": {"cell": {"a": 10.017, "b": 8.887, "c": 12.654, "beta": 90.9}, "sites": [["Cs", "4e", 0.023, 0.0855, 0.3283], ["Ba", "4e", 0.2484, 0.6009, 0.4785], ["Ba", "4e", 0.4795, 0.0947, 0.3215], ["Sn", "4e", 0.2584, 0.1868, 0.5998], ["S", "4e", 0.0612, 0.1757, 0.0588], ["S", "4e", 0.2828, 0.1259, 0.7837], ["S", "4e", 0.2848, 0.5381, 0.9995], ["S", "4e", 0.4453, 0.1578, 0.063], ["Cl", "4e", 0.2861, 0.6693, 0.7243]], "relaxed_in": "MS2", "starting_structure": "a measured one from the Crystallography Open Database", "before_relaxation": {"space_group": "P2_1/c", "cell": {"a": 9.946, "b": 8.793, "c": 12.532, "beta": 90.75}, "sites": [["Cs", "4e", 0.0214, 0.0842, 0.3283], ["Ba", "4e", 0.2477, 0.602, 0.4766], ["Ba", "4e", 0.4796, 0.0921, 0.3224], ["Sn", "4e", 0.2576, 0.1886, 0.5996], ["S", "4e", 0.0596, 0.1749, 0.0592], ["S", "4e", 0.2813, 0.1278, 0.7847], ["S", "4e", 0.2826, 0.5386, 0.9997], ["S", "4e", 0.4465, 0.1598, 0.0626], ["Cl", "4e", 0.2836, 0.6718, 0.726]]}}, "values": {"volume_Å3_per_atom": 31.29, "density_g_per_cm3": 4.07, "formation_energy_eV_per_atom": -1.733, "band_gap_eV": 3.17, "least_direct_gap_eV": 3.17, "magnetic_order": "none"}, "measured": ["Measured at 153 K: a = 9.946 Å, b = 8.793 Å, c = 12.532 Å and β = 90.75° (Li et al., Journal of Solid State Chemistry, 2015; COD 1561913). The relaxed volume is 2.8% larger. In the measured cell, the relaxed fractional coordinates put every atom within 0.04 Å of its measured place."], "notes_on_the_results": {"notes": ["Relaxed CsBa₂SnS₄Cl: space group P2_1/c, 36 atoms in the primitive cell, 31.29 Å³ per atom, 4.07 g/cm³", "Neighbours: Cs has 7 S at 3.53 to 4.01 Å, 2 Cl at 3.73 and 3.84 Å and 1 Sn at 3.84 Å. Ba1 has 6 S at 3.16 to 3.26 Å and 2 Cl at 3.19 and 3.83 Å. Ba2 has 6 S (5 at 3.20 to 3.37 and 1 at 3.79 Å), 2 Cl at 3.21 and 3.27 Å and 1 Sn at 3.75 Å [1 more S at 4.21 Å]. Sn has 4 S (1 at 2.37, 2 at 2.38 and 1 at 2.40 Å) [SnS₄ tetrahedron, angles 105 to 114°]. S1 has 1 Sn at 2.37 Å, 2 Ba at 3.20 and 3.26 Å and 3 Cs (1 at 3.53, 1 at 3.62 and 1 at 4.01 Å). S2 and S3 have 1 Sn at 2.38 to 2.40 Å, 3 Ba at 3.20 to 3.37 Å and 2 Cs at 3.55 to 3.84 Å. S4 has 1 Sn at 2.38 Å and 4 Ba (3 at 3.16 to 3.33 and 1 at 3.79 Å). Cl has 4 Ba (3 at 3.19 to 3.27 and 1 at 3.83 Å) and 2 Cs at 3.73 and 3.84 Å.", "Formation energy: −1.733 eV per atom, from bcc Cs (space group Im-3m), bcc Ba (space group Im-3m), white Sn (space group I4_1/amd; MS2 puts this form 43 meV per atom lower than grey Sn), orthorhombic S₈ (space group Fddd) and Cl₂ molecules.", "Magnetism: no moments survive from a start with parallel spins.", "Band gap (MS2): 3.17 eV, direct, at Γ."]}, "run_times": {"this_calculation": ["The learned potential PET-MAD, first guess at the structure, which DFT may not use (36 atoms): 11 s on 4 vCPUs (Intel Xeon).", "VASP, MS2 single point, 2 runs (36 atoms): 13 min (4 k-points, spin-polarised, light settings) and 18 min (24 k-points) on 16 vCPUs (Intel Xeon).", "The learned potential PET-OMat, finite-difference Hessian to precondition DFT's relaxation (36 atoms): 10 s on 4 vCPUs (Intel Xeon).", "VASP, MS2 relaxation (36 atoms, 4 k-points, 3 steps): 22 min on 16 vCPUs (AMD EPYC).", "VASP, MS2 single point with band energies (36 atoms, 12 k-points, bands at 61 k-points): 72 min on 16 vCPUs (AMD EPYC).", "Together these used 33 vCPU-hours."]}}